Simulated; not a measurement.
{"formula": "Y2Fe14B", "space_group": "P4_2/mnm", "property": "a calculation that gave no result", "of": "relaxed structure and ground state", "method": {"name": "LAK", "program": "VASP 6.6.1", "in_general": "The crystal is relaxed with density functional theory in VASP, a plane-wave PAW code, using LAK, a meta-GGA functional, with spin. DFT starts from a learned potential's guess (PET-MAD or PET-OMat) where that lies near the starting structure, and from the starting structure too where the guess goes far. A few collinear magnetic orders are tried wherever a moment survives, and the relaxation keeps the starting symmetry unless such an order lowers it. All this is at 0 K, for perfectly ordered crystals, without zero-point energy, spin–orbit coupling, a Hubbard U or long-range dispersion forces. VASP gives the energies, forces and stresses, and our own optimiser moves the atoms and the cell, with the stress corrected for the finite cutoff."}, "notes": ["Its times may leave out other runs that it had begun."], "structure": {"relaxed_in": null, "starting_structure": "a measured one from the Crystallography Open Database", "before_relaxation": {"space_group": "P4_2/mnm", "cell": {"a": 8.758, "c": 12.005}, "sites": [["Y", "4f", 0.143, 0.143, 0], ["Y", "4g", 0.27, 0.73, 0], ["Fe", "4c", 0, 0.5, 0], ["Fe", "4e", 0, 0, 0.385], ["Fe", "8j", 0.182, 0.182, 0.254], ["Fe", "8j", 0.402, 0.402, 0.295], ["Fe", "16k", 0.037, 0.64, 0.176], ["Fe", "16k", 0.067, 0.724, 0.372], ["B", "4f", 0.377, 0.377, 0]]}}, "notes_on_the_results": {"notes": ["It was stopped before it finished."]}, "run_times": {"this_calculation": ["The learned potential PET-OMat, first guess at the structure, which DFT may not use (68 atoms): 11 s on 4 vCPUs (AMD EPYC).", "VASP, LAK single point (68 atoms, 8 k-points, spin-polarised, light settings): 72 min on 16 vCPUs (AMD EPYC).", "The learned potential PET-OMat, finite-difference Hessian to precondition DFT's relaxation (68 atoms): 11 s on 4 vCPUs (Intel Xeon).", "VASP, LAK relaxation, unfinished (68 atoms, 36 k-points, spin-polarised): 10 h on 32 vCPUs (Intel Xeon).", "Together these used 339 vCPU-hours."]}}